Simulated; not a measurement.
{"formula": "TlCl", "space_group": "Fm-3m", "property": "lattice thermal conductivity", "of": {"temperature_K": 300}, "method": {"name": "harmonic phonons by finite displacements in r²SCAN+rVV10", "program": "Our DFT code for the forces and phonopy 4.13 for the interpolation, with our own scripts for the force constants and sums", "known_error": "In our tests of r²SCAN, 11 of 136 crystals with a measured structure had an imaginary mode, and in 7 crystals whose lowest mode was at 20i to 73i cm⁻¹, VASP's lay within 9 cm⁻¹ of it."}, "notes": ["The vibrations are calculated without spin–orbit coupling, which can shift them with such heavy atoms.", "The remaining notes are on the crystal's structure and ground state.", "A real form can lie above another if it is made at high pressure or temperature. DFT can also misrank two forms, as r²SCAN puts rutile above anatase, and hcp Co above bcc.", "Without spin–orbit coupling, the gap in r²SCAN+rVV10 of a halide of Tl or Pb is typically about 10% too narrow.", "With spin–orbit coupling a gap in r²SCAN+rVV10 is usually too narrow, so it needn't be nearer the real one than the gap without."], "structure": {"cell": {"a": 6.363}, "sites": [["Tl", "4a", 0, 0, 0], ["Cl", "4b", 0.5, 0.5, 0.5]], "relaxed_in": "r²SCAN+rVV10", "starting_structure": "a calculated one from the Materials Project"}, "values": {"conductivity_W_per_m_K": null}, "ground_state": {"method": "r²SCAN+rVV10", "program": "our DFT code", "energy_above_hull_meV_per_atom": 39, "magnetic_order": "none"}, "notes_on_the_results": {"notes": ["No conductivity was calculated, since the Boltzmann equation needs every phonon to be real.", "There are imaginary modes at 2 of the 16 wavevectors that were calculated. The lowest calculated mode is 29i cm⁻¹ at X. It has 67% of its kinetic energy on Cl and 33% on Tl, and moves the atoms mostly along the wavevector. Cl moves furthest. So the crystal would distort at 0 K, unless zero-point motion prevents it. Heat can make such a structure stable, which harmonic phonons can't show.", "The remaining notes are on the crystal's structure and ground state.", "The crystal lies 39 meV per atom above another structure of this formula, a measured one (COD 9008794) in space group Pm-3m."]}, "run_times": {"this_property": ["Our DFT code, r²SCAN+rVV10 single point, 28 runs: from 5 s (2 atoms, 6×6×6 k-mesh) to 23 s (12 atoms, 36 k-points) on 4 vCPUs (AMD EPYC), summing to 7.6 min.", "Our DFT code, r²SCAN DFPT permittivity and Born charges with their ground state (2 atoms, 6×6×6 k-mesh, further k-points of its own for the field's response): 12 s on 4 vCPUs (AMD EPYC).", "phonopy, phonon spectrum and thermal properties from given force constants (2 atoms): 2 s on 4 vCPUs (AMD EPYC).", "phonopy, phonon density of states from given force constants (2 atoms): 6 s on 4 vCPUs (AMD EPYC).", "Together these used 32 vCPU-minutes."]}}